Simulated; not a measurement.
{"formula": "Y2AuN", "space_group": "Cmcm", "property": "a calculation that gave no result", "of": {"calculation": "magnetocrystalline anisotropy", "settings": {"functional": "r2SCAN", "self-consistent": false}}, "method": {"name": "magnetocrystalline anisotropy, for the crystal as relaxed in r²SCAN", "program": "dft"}, "caution": "The crystal's structure or ground state is in some doubt; see the notes after the results.", "structure": {"cell": {"a": 3.489, "b": 17.742, "c": 4.91}, "sites": [["Y", "4c", 0, 0.0967, 0.25], ["Y", "4c", 0, 0.2904, 0.25], ["Au", "4c", 0, 0.4573, 0.25], ["N", "4c", 0, 0.7004, 0.25]], "relaxed_in": "r²SCAN", "starting_structure": "a calculated one from the Alexandria database"}, "ground_state": {"method": "r²SCAN", "program": "dft", "energy_above_hull_meV_per_atom": 139, "magnetic_order": "ferromagnetic", "kind_of_order_is_decided_in_this_method": false}, "notes_on_the_results": {"notes": ["The anisotropy is not settled, since the spins' response to spin–orbit coupling could not be solved.", "The remaining notes are on the crystal's structure and ground state.", "The magnetic order is undecided, since a rougher run with opposed spins, which are slight within the atomic spheres, ended near or below parallel spins and wasn't followed up. DFT often gives a metal weak moments that the real one lacks, so this one's may not be real."]}, "run_times": {"this_calculation": ["r²SCAN single point with force-theorem magnetic anisotropy, stopped by an error (8 atoms, 288 k-points, spin-polarised): 18 s on 16 vCPUs (AMD EPYC)."]}}